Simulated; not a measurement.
{"formula": "WSe2", "space_group": "P6_3/mmc", "property": "an insulator's quasiparticle gap, as photoemission measures it", "method": {"name": "a repeat of G₀W₀, starting from the crystal as relaxed in r²SCAN+rVV10", "program": "VASP 6.6.1", "settings": {"start": "r²SCAN"}, "as_run": ["G₀W₀ was repeated only on a coarser k-mesh and with the smaller bases, with no estimate of the repeat's own error. The corrections for finer meshes and for the largest basis are our DFT code's in both results, and are unchecked."], "by_quantity": ["band gap, least direct gap: G₀W₀ from r²SCAN"], "the_first_calculation_in_general": "One step of many-body perturbation theory corrects a starting functional's band edges for screened exchange and correlation. Excitons, phonons and spin–orbit coupling, which usually lower absorption edges, are left out. Started from r²SCAN it averaged 0.1 eV above 24 simple solids' measured gaps, and started from HSE06 0.3, scattering by 0.2. From r²SCAN, shallow filled d levels left gaps too narrow, by 1.4 eV in CuCl and 0.5 in ZnO, probably partly because our basis is incomplete. Our DFT code calculates the quasiparticle levels. Our own scripts extrapolate them in plane waves and k-points, interpolate the corrections onto the crystal's denser bands, and for heavy atoms may estimate spin–orbit coupling from its effect in r²SCAN."}, "caution": "Some of these results are doubtful; see the notes after them.", "structure": {"cell": {"a": 3.3, "c": 13.149}, "sites": [["W", "2c", "1/3", "2/3", 0.25], ["Se", "4f", "1/3", "2/3", 0.6233]], "relaxed_in": "r²SCAN+rVV10", "starting_structure": "a measured one from the Crystallography Open Database"}, "values": {"band_gap_by_G₀W₀_from_r²SCAN_in_eV": 1.5, "least_direct_gap_by_G₀W₀_from_r²SCAN_in_eV": 1.99, "excess_of_the_least_direct_gap_over_the_band_gap_by_G₀W₀_from_r²SCAN_in_eV": 0.49}, "notes_on_the_results": {"notes": ["VASP repeated G₀W₀ from r²SCAN on the ground state's structure, with its own PAW files, on 9 k-points. A band edge lies off that mesh, so the two codes are taken to differ there as they do on it. VASP also repeated the runs that extrapolate the basis, up to a cutoff of 165 eV in the screening, on a coarse mesh. The corrections for finer meshes and higher cutoffs are our DFT code's.", "Band gap by G₀W₀: 1.50 eV with VASP's runs in place of those of our DFT code, against 1.47 from our DFT code alone. The least direct gap is 1.99 eV, against 1.93.", "G₀W₀ was repeated only on a coarser k-mesh and with the smaller bases, with no estimate of the repeat's own error. The corrections for finer meshes and for the largest basis are our DFT code's in both results, and are unchecked."]}, "run_times": {"this_calculation": ["VASP, G₀W₀@r²SCAN quasiparticle energies with their ground state, 3 runs (6 atoms, 9 k-points): from 96 s (352 bands, 100 eV screening cutoff) to 3.6 min (656 bands, 165 eV screening cutoff) on 16 vCPUs, summing to 7.1 min."]}}